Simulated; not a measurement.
{"formula": "CH5ClNO3PZn", "space_group": "P2_1/c", "property": "band gap under pressure", "method": {"name": "r²SCAN+rVV10, from cells of slightly less and more volume with the shape and atoms relaxed, at 0 K", "program": "dft", "known_error": "In our tests of r²SCAN on nine mostly stiff crystals without moments, the gap's dE/d ln V was on average 1.0 eV from the measured one and its dE/dP 7 meV per GPa, though a soft crystal's error per GPa can be many times that."}, "notes": ["Its molecules, chains or layers are only weakly bound to one another, so the modulus, and any slope per GPa, is rough.", "The remaining notes are on the crystal's structure and ground state.", "The gap in r²SCAN+rVV10 is typically 20 to 30% too narrow, by our tests."], "structure": {"cell": {"a": 4.686, "b": 15.547, "c": 8.074, "beta": 107.23}, "sites": [["N", "4e", 0.2089, 0.1039, 0.1727], ["H", "4e", 0.0816, 0.527, 0.2366], ["H", "4e", 0.0421, 0.1326, 0.0767], ["H", "4e", 0.2762, 0.0408, 0.4115], ["H", "4e", 0.2856, 0.0518, 0.1195], ["H", "4e", 0.3854, 0.1471, 0.2116], ["Zn", "4e", 0.4166, 0.6807, 0.8296], ["C", "4e", 0.0955, 0.0738, 0.3163], ["P", "4e", 0.0487, 0.6629, 0.0864], ["O", "4e", 0.2078, 0.6202, 0.9689], ["O", "4e", 0.2097, 0.2212, 0.5068], ["O", "4e", 0.2688, 0.7077, 0.241], ["Cl", "4e", 0.4469, 0.5869, 0.625]], "relaxed_in": "r²SCAN+rVV10", "starting_structure": "a measured one from the Crystallography Open Database"}, "values": {"gap_slope_with_pressure_meV_per_GPa": 74.6, "gap_slope_with_log_volume_eV": -2.48, "least_direct_gap_slope_with_log_volume_eV": -2.34, "hydrostatic_bulk_modulus_GPa": 33.3}, "ground_state": {"method": "r²SCAN+rVV10", "program": "dft", "energy_above_hull_meV_per_atom": 61, "band_gap_eV": 5.37, "magnetic_order": "none"}, "notes_on_the_results": {"notes": ["With 2% less and more volume (steps of 0.02 in ln V), and the shape and atoms relaxed, the pressure changes by +0.71 and −0.62 GPa, which is a bulk modulus of 33.3 GPa. Each 1% of volume changes a by 0.29%, b by 0.46% and c by 0.27%, and the angles too.", "The r²SCAN+rVV10 gap changes by +50 meV when squeezed and by −49 meV when stretched, so dE/d ln V is −2.48 eV and dE/dP is 74.6 meV per GPa.", "The least direct gap changes by +46 meV when squeezed and by −48 meV when stretched, so its dE/d ln V is −2.34 eV and its dE/dP is 70.4 meV per GPa."]}, "run_times": {"this_property": ["r²SCAN+rVV10 relaxation in a fixed cell, 7 runs (52 atoms, 72 k-points): from 20 s (2 steps) to 70 s (8 steps) on 16 vCPUs, summing to 5.5 min.", "r²SCAN+rVV10 single point with band energies, 3 runs (52 atoms, 20 k-points): from 19 s to 21 s (both of those: bands at 53 k-points) on 16 vCPUs (AMD EPYC), summing to 60 s.", "Together these used 1.7 vCPU-hours."]}}